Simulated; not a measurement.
{"formula": "Sc3IrGa2", "space_group": "P4/mmm", "property": "surface energy and work function", "of": {"face": "(1 0 1)", "termination": "ScGa, with ScIr at 1.05 Å beneath it as cut"}, "method": {"name": "r²SCAN on a slab", "program": "dft", "known_error": "In our r²SCAN tests, work functions were 0.2 eV too low on average and up to 0.7 (37 faces of 16 crystals), and five elements' mean surface energies within 21% of measurement; compounds' are untested."}, "notes": ["The surface stress is rough: in our test on one face of a metal, it went from 0.8 to 1.9 N/m with the mesh and the thickness.", "The cut breaks 23.3 Sc–Ga (2.89 Å), 11.7 Sc–Ir (2.80 Å), 11.7 Sc–Sc (3.07 to 3.31 Å) and 5.8 Ga–Ga (3.31 Å) bonds per nm², for the two new faces together.", "The slab is bare and stoichiometric. A learned potential (PET-OMat) chose its cut and starting positions, from which r²SCAN relaxed it. A reconstruction may have been missed, and no other thickness was tried.", "The values leave out spin–orbit coupling."], "values": {"surface_energy_J_per_m2": 1.54, "work_function_eV": 3.27, "tensile_surface_stress_averaged_over_directions_N_per_m": 1.9, "outer_atoms_move_out_from_slab_middle_A": {"Ga": -0.12, "Sc": 0.02}}, "structure": {"cell": {"a": 3.308, "c": 9.836}, "sites": [["Sc", "1a", 0, 0, 0], ["Sc", "2g", 0, 0, 0.3438], ["Ir", "1d", 0.5, 0.5, 0.5], ["Ga", "2h", 0.5, 0.5, 0.172]], "relaxed_in": "r²SCAN", "starting_structure": "a calculated one from the Alexandria database", "slab": {"atoms": 30, "thickness_A": 15.7, "surface_cell": {"a": 3.31, "b": 10.38, "gamma": 90.0}}}, "ground_state": {"method": "r²SCAN", "program": "dft", "energy_above_hull_meV_per_atom": 22, "magnetic_order": "none"}, "run_times": {"this_property": ["The learned potential PET-OMat, first guess at the structure, which DFT may not use (6 atoms): 10 s on 4 vCPUs (AMD EPYC).", "The learned potential PET-OMat, screening and relaxations of candidate slabs, 4 runs (at most 112 atoms): from 19 s (1 face) to 4.4 min (14 faces) on 16 vCPUs (AMD EPYC), summing to 7.0 min.", "r²SCAN relaxation in a fixed cell, 4 runs (cell with vacuum): from 17 s (12 atoms, 121 k-points, 4 steps) to 2.8 min (60 atoms, 22 k-points, 8 steps) on 16 vCPUs (Intel Xeon), summing to 5.4 min.", "r²SCAN single point, 4 runs: from 23 s (6 atoms, 2,023 k-points) to 80 s (12 atoms, 289 k-points, cell with vacuum) on 4 vCPUs (Intel Xeon), summing to 3.5 min.", "r²SCAN single point, 4 runs: from 21 s (12 atoms, 1,020 k-points) to 1.9 min (30 atoms, 102 k-points, cell with vacuum) on 16 vCPUs (Intel Xeon), summing to 4.7 min.", "Together these used 4.8 vCPU-hours.", "These runs were for 4 cuts of its faces together."]}}